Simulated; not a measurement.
{"formula": "Li8IrO6", "space_group": "R-3", "property": "dielectric response", "method": {"name": "PBEsol+U (U = 2.5 eV on Ir) perturbation theory, at 0 K, in its magnetic order and averaged over that order's domains", "program": "dft", "known_error": "In our tests of PBEsol on magnetic insulators, nearly all with a U, the electronic permittivity was typically 17% above the measured one (17 crystals, whose mean errors ran from 5 to 40%), and the static one typically 15% off, mostly too high, and at worst by about 43% (19, many measured at room temperature), but no tested crystal had a moment on a 4d or 5d metal."}, "notes": ["The indices and the reflectance, at normal incidence, hold well below the gap and above the vibrations, and the polarisability is by Clausius and Mossotti's relation. A single permittivity is a mean over directions, and the single index and the reflectance follow from the mean electronic permittivity. The principal indices are listed lowest first, and the birefringence is their spread.", "Tensors have x along a and y in the plane of a and b, and a Born tensor is that of the atom at its site's listed position, with a row for each direction of the field. An element's sites are numbered in the structure's order.", "The listed frequencies are harmonic, at Γ and transverse, with each degenerate set given once. Stability away from Γ wasn't calculated.", "The remaining notes are on the crystal's structure and ground state.", "The ground state's two gaps alone don't show whether spin–orbit coupling has inverted the bands.", "The magnetic orders were compared without spin–orbit coupling, which is strong on Ir, and can change which is lowest.", "r²SCAN can choose the wrong magnetic order, or give one to a crystal that really has none."], "caution": "Some of these results are doubtful; see the notes after them.", "values": {"static_permittivity": 11.9, "electronic_permittivity": 4.71, "ionic_permittivity": 7.19, "refractive_index": 2.17, "principal_refractive_indices": [2.141, 2.141, 2.229], "birefringence": 0.088, "reflectance_below_the_gap": 0.136, "electronic_polarisability_Å3_per_formula_unit": 16.5, "static_permittivity_tensor": [[10.9, 0, 0], [0, 10.9, 0], [0, 0, 13.9]], "electronic_permittivity_tensor": [[4.58, 0, 0], [0, 4.58, 0], [0, 0, 4.97]], "born_charges_e": [{"site": "Li1", "mean": 1.03, "tensor": [[1.23, -0.02, 0], [0.02, 1.23, 0], [0, 0, 0.62]]}, {"site": "Li2", "mean": 1.05, "tensor": [[0.83, -0.25, -0.05], [-0.27, 1.09, -0.23], [-0.03, -0.02, 1.22]]}, {"site": "Ir", "mean": 2.99, "tensor": [[3.02, -0.03, 0], [0.03, 3.02, 0], [0, 0, 2.92]]}, {"site": "O", "mean": -1.89, "tensor": [[-1.62, 0.52, 0.31], [0.52, -2.13, -0.61], [0.34, -0.62, -1.92]]}], "infrared_active_frequencies_cm-1": [231, 244, 281, 320, 333, 371, 387, 449, 470, 523, 562, 563, 606, 619], "permittivity_that_each_adds": [0.98, 1.04, 1.18, 0.42, 0.02, 0.44, 0.19, 0.96, 0.01, 0.0, 0.07, 1.82, 0.03, 0.04], "other_optical_frequencies_cm-1": [190, 219, 270, 375, 377, 403, 414, 459, 478, 523, 553, 603, 616, 659], "highest_polar_longitudinal_frequency_cm-1": 734}, "structure": {"cell": {"a": 5.387, "c": 14.914}, "sites": [["Li", "6c", 0, 0, 0.3415], ["Li", "18f", 0.0159, 0.3676, 0.8827], ["Ir", "3a", 0, 0, 0], ["O", "18f", 0.0106, 0.3158, 0.0801]], "relaxed_in": "r²SCAN", "starting_structure": "a calculated one from the Materials Project"}, "ground_state": {"method": "r²SCAN", "program": "dft", "energy_above_hull_meV_per_atom": 13, "magnetic_order": "antiferromagnetic"}, "notes_on_the_results": {"notes": ["In r²SCAN the gap is under 0.3 eV, so the crystal was relaxed again in PBEsol+U, with a U of 2.5 eV on Ir. These results are for that crystal, and the structure that is given is the one from which it began. The new cell is 0.1% larger, and its gap on the k-mesh is 0.59 eV.", "The k-mesh may be coarse for the vibrations. It wasn't refined further, since a small error in their forces would change the static permittivity by under 4%.", "The least direct gap is only 0.60 eV in PBEsol+U, whose gaps are usually too narrow, so the electronic permittivity and the figures that grow with it may be too large. In our tests r²SCAN's ε∞ was 7% above measurement in GaAs, but 29% in Cu₂O, whose band edge has d states.", "Of the 7.19 that the ions add to the mean permittivity, 1.82 comes from the vibration at 563 cm⁻¹ (kinetic energy 54% O and 44% Li), 1.18 from that at 281 cm⁻¹ (47% O, 41% Li and 12% Ir) and 1.04 from that at 244 cm⁻¹ (79% Li and 19% Ir). The lowest vibration that adds 0.1 or more is at 231 cm⁻¹ (66% Li, 23% O and 11% Ir), and adds 0.98. The polar vibrations' mean frequency, weighted by what each adds and taken over inverse squares, is 320 cm⁻¹.", "The lowest optical vibration's kinetic energy is 60% Li and 40% O, and the highest one's 74% O and 26% Li.", "Spin–orbit coupling may invert the bands, and these values, which leave it out, could then be far off.", "With so narrow a gap the electronic permittivity can be far off.", "The structure's symmetry forbids piezoelectricity.", "The remaining notes are on the crystal's structure and ground state.", "Without a U, the gap in r²SCAN of a compound with moments on an open d shell can be several times too narrow.", "Spin–orbit coupling takes the ground state's largest spin moment from 0.50 to 0.17 μB."]}, "run_times": {"this_property": ["PBEsol+U single point, 4 runs (30 atoms, spin-polarised): from 10 s (48 k-points) to 21 s (168 k-points) on 16 vCPUs, summing to 65 s.", "PBEsol+U search for the lowest filling of the orbitals (30 atoms, 12 k-points, spin-polarised, light settings): 37 s on 4 vCPUs (AMD EPYC).", "PBEsol+U relaxation (30 atoms, 80 k-points, spin-polarised, 12 steps): 42 s on 16 vCPUs (AMD EPYC).", "PBEsol+U single point with band energies, 3 runs (30 atoms, 168 k-points, spin-polarised): from 14 s (bands at 30 k-points) to 44 s (bands at 275 k-points) on 16 vCPUs (AMD EPYC), summing to 85 s.", "PBEsol+U DFPT Γ-point phonons, permittivity and Born charges with their ground state (30 atoms, 168 k-points, further k-points of its own for the field's response, spin-polarised): 5.3 min on 16 vCPUs (AMD EPYC).", "Together these used 2.3 vCPU-hours."]}}